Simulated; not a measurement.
{"formula": "Rb2PdBr4", "space_group": "P4/mmm", "property": "refractive index and optical absorption", "method": {"name": "r²SCAN+rVV10 by independent particles, moved to HSE06's gap, without excitons, local fields, phonons or spin–orbit coupling", "program": "dft", "known_error": "In our tests on 54 crystals with direct gaps over 1.2 eV, it missed the refractive index measured below the gap by 3% on average, while Abbe numbers were about a quarter too high, and absorption near the edge was often only half the measured."}, "notes": ["The onsets share the error of HSE06's gap. In our tests on nine compounds of Pd, Pt or Ir without moments, none an oxide, fluoride or chloride, HSE06 missed the measured gap by 0.3 eV on average, either way.", "The remaining notes are on the crystal's structure and ground state.", "In our tests on compounds of Rh, Ir, Pd, Pt or Au with oxygen or a halogen, the gap in r²SCAN+rVV10 was typically 30 to 50% narrower than HSE06's, which may itself be too wide."], "caution": "Some of these results are doubtful; see the notes after them.", "structure": {"cell": {"a": 7.51, "c": 4.458}, "sites": [["Rb", "2e", 0, 0.5, 0.5], ["Pd", "1a", 0, 0, 0], ["Br", "4j", 0.2315, 0.2315, 0]], "relaxed_in": "r²SCAN+rVV10", "starting_structure": "a calculated one, made by putting other elements into a structure from the Materials Project or the Crystallography Open Database and relaxing it with the learned potential PET-OMat"}, "values": {"refractive_index_at_long_wavelengths": 1.79, "electronic_permittivity": 3.22, "refractive_index_at_589_nm": 1.86, "refractive_index_at_589_nm_by_polarisation": {"across c": 1.95, "along c": 1.65}, "birefringence_at_long_wavelengths": 0.241, "birefringence_at_589_nm": 0.298, "abbe_number": null, "onset_of_direct_absorption_at_1_per_μm_eV": 3.59, "onset_above_band_gap_eV": 0.91, "onset_of_direct_absorption_at_10_per_μm_eV": 3.84, "direct_absorption_at_589_nm_per_μm": 0, "efficiency_of_an_ideal_solar_cell_0.5_μm_thick_by_direct_absorption_percent": 1.4}, "ground_state": {"method": "r²SCAN+rVV10", "program": "dft", "energy_above_hull_meV_per_atom": 0, "magnetic_order": "none"}, "notes_on_the_results": {"notes": ["Every transition is moved up by 1.17 eV, which makes the least direct gap 2.67 eV, as in HSE06. That is also its band gap.", "The transition across r²SCAN+rVV10's least direct gap, at M, is forbidden or nearly so: its Kane energy 2|p|²/m is under 0.01 eV. The first transition at that point whose mean Kane energy is 1 eV or more lies 1.62 eV higher.", "Direct absorption that is under 1 per μm, but can still matter in a thick piece, begins at the least direct gap of 2.67 eV.", "Some polarisation reaches 1 per μm at 3.46 eV, and at 5.84 eV all of them do, a spread of 2.37 eV. By axis, it is first reached at 3.46 eV across c and 5.84 eV along c. In between, the strongest absorption falls back to 1.4 per μm, at 4.88 eV.", "Up to 10 eV, the mean ε₂, smoothed by 0.1 eV, has peaks of 2.9 at 4.2 eV, 3.5 at 5.3 eV and 1.3 at 6.7 eV.", "The mean index rises by 0.0525 from 656 to 486 nm, for an Abbe number of 16.3, which doesn't count, since the crystal absorbs at or near those wavelengths.", "Sunlight (AM1.5G) offers 4.3 mA/cm² above the band gap of 2.67 eV, of which a film 500 nm thick on a mirror, with no reflection at its front, absorbs 0.6. With only the radiative loss of a perfect absorber with that gap, a film's efficiency would be 1.4%.", "Spin–orbit coupling, which is left out, narrows the least direct gap by 0.11 eV, and may move the onsets by as much."]}, "run_times": {"this_property": ["HSE06 single point with band energies, 2 runs (7 atoms, 45 k-points): 9 s (bands at 1 k-point) and 13 s (bands at 5 k-points) on 16 vCPUs.", "r²SCAN+rVV10 single point with independent-particle optics (7 atoms, 72 k-points, 36-point k-mesh for the optics, 81 bands, k·p interpolation between the k-points): 19 s on 4 vCPUs (AMD EPYC).", "r²SCAN+rVV10 single point with independent-particle optics (7 atoms, 72 k-points, 1 k-point for the optics, 20 empty bands): 8 s on 4 vCPUs (AMD EPYC).", "Together these used 7.7 vCPU-minutes."]}}